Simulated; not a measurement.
{"conductor": "Rh (fcc)", "boundary": "Σ5 (310)[001] symmetric tilt boundary", "disorientation_deg": 36.9, "guest": "Zn", "series": ["The resistance that guests add to the Σ5 (310)[001] symmetric tilt boundary of Rh (fcc)", "The resistance that Zn adds to conductors' grain boundaries"], "method": "Landauer transmission at zero bias between two semi-infinite perfect crystals, from plane-wave PAW DFT in our DFT code, in r²SCAN, PBEsol and LAK (the meta-GGA of Lebeda, Aschebrock and Kümmel), all on one structure. The junction's potential comes from a slab of 80 atoms, with about 15 Å or more of each crystal, k-points that span 38 Å or more, a Gaussian smearing of 0.1 eV and no search for lower electronic states. Each crystal's potential comes from a bulk run of its own. The plane waves fade out smoothly around 450 eV in r²SCAN, 360 eV in PBEsol and 570 eV in LAK. The conductance per area, G, is averaged over the electrons' energies at 300 K, with the atoms at rest, and is summed over 529 inequivalent k-points in r²SCAN, which the program refined. With G₁ and G₂ the perfect crystals' ballistic conductances, the specific resistance is 1/G − (1/G₁ + 1/G₂)/2, a formula that takes the arriving electrons' directions to be randomised. 1 fΩ m² is 10⁻¹⁵ Ω m². Those sizes and methods are of the cell with 4.38 guests per nm². The clean boundary has the same cutoffs, in its own repeat.", "structure_found_by": "The clean boundary is flat, ordered and at 0 K. 3,467 trials on interatomic potentials, ranked by the learned potential PET-MAD, proposed its forms. r²SCAN relaxed the best in a periodic bicrystal, whose boundaries are about 12 Å apart, and this is the lowest that ended soundly, or the simplest that ties with it. It was then set between two perfect crystals at r²SCAN's lattice, which were held at the offset of that bicrystal's grains, and r²SCAN relaxed the 18 Å between them again, in a slab with about 7 Å or more of each. At 1.09 guests per nm², a learned potential proposed the guest's sites, r²SCAN relaxed 6 of them, and the lowest sound one was taken. Each denser cell starts from that site in a smaller repeat, with no new search, so it needn't be the lowest form at its coverage, and whether it would form wasn't calculated. Every cell was relaxed as a bicrystal with guests at one of its two boundaries, whose grains could part and slide, and then between perfect crystals as the clean one was. The guests are an ordered array, and not a random one. The dilute guest had no moment over 0.1 μB, so no cell has spin.", "tests": "On 15 ordered grain boundaries in 11 conductors, 25 Å of each crystal in the slab changed the resistance by at most 0.5%. Relaxing a region about 10 Å thicker around each of those boundaries changed its resistance by at most 2%. As a second code, SIESTA with TBtrans repeated 200 of our smaller ordered boundaries in PBEsol, on the same structures and by the same formula. Of those, 95 had a guest, and 183 were drawn at random. It gave no result on 2 more. Our DFT code's whole resistance differed from SIESTA's by a median 1.3%, and by at most 20%. In seven null tests, in which the guest was the host's own atom in a shaken supercell, the resistance came within 1.5% of the clean boundary's, and our margin for a real change is twice that. Without the refined run, what the guests add in the main method moved by a median 0.2% of the clean boundary's resistance, and by at most 3%, in 51 cells of 19 cases. A null test at copper's coherent twin was then 3.6% off, so without that run the margin is 7% at a boundary that reflects under a tenth.", "lab_check": "We found no usable measurement of what a known amount of an impurity adds to a boundary's resistance. On elemental metals' clean boundaries this method missed its lab check, as in earlier studies, since real polycrystals resisted up to several times as much.", "the_dilute_site": {"about": "In r²SCAN, PBEsol and RPBE, on r²SCAN's structures, scaled to each method's lattice, at a fixed length and at 0 K. A negative energy favours the boundary over the guest's lowest site in the bulk. In 20 tests, twice the area moved such an energy by about 0.04 eV on average (3 to 6% of the mean size), and by 0.2 eV at most. The lab check above isn't of these energies.", "sort": "in place of Rh", "distance_from_the_boundary's_plane_A": 1.84, "segregation_energy_eV": {"r²SCAN": -0.15, "PBEsol": -0.2, "RPBE": -0.14}}, "by_coverage": [{"guests_per_nm2": 1.09, "guests'_spacing_along_their_rows_and_between_those_A": [9.7, 9.5], "doubts": ["Some of these results are doubtful; see the notes after them."], "results": {"r²SCAN": {"specific_resistance_fOhm_m2": 0.549, "conductance_per_fOhm_m2": 1.029, "perfect_crystal's_ballistic_conductance_per_fOhm_m2": 2.36, "percent_of_channels_reflected": 56.5, "program's_estimate_of_the_k_sum's_error_in_the_conductance_percent": 0.8}, "PBEsol": {"specific_resistance_fOhm_m2": 0.562, "conductance_per_fOhm_m2": 1.012, "perfect_crystal's_ballistic_conductance_per_fOhm_m2": 2.35, "percent_of_channels_reflected": 56.9, "program's_estimate_of_the_k_sum's_error_in_the_conductance_percent": 0.9}, "LAK": {"specific_resistance_fOhm_m2": 0.532, "conductance_per_fOhm_m2": 1.05, "perfect_crystal's_ballistic_conductance_per_fOhm_m2": 2.38, "percent_of_channels_reflected": 55.9, "program's_estimate_of_the_k_sum's_error_in_the_conductance_percent": 0.9}}, "clean_boundary's_specific_resistance_fOhm_m2": {"r²SCAN": 0.525, "PBEsol": 0.543, "LAK": 0.502}, "added_resistance_fOhm_m2": {"r²SCAN": 0.024, "PBEsol": 0.019, "LAK": 0.03}, "added_as_percent_of_the_clean": {"r²SCAN": 5, "PBEsol": 4, "LAK": 6}, "agreement": "All 3 methods with a value have it raise the resistance, by 4% to 6%.", "in_r²SCAN": {"guest's_neighbours_within_1.25_times_its_shortest_bonds_A": {"Rh": [2.43, 2.58, 2.58, 2.58, 2.59, 2.61, 2.68, 2.68, 2.76, 2.76]}, "widening_over_the_clean_boundary_A": -0.01, "grains'_slide_from_the_start_A": 0.11, "largest_change_in_a_distance_under_3.5_A_from_the_start_A": 0.09, "guest's_Bader_charge_e": 0.46}, "notes_on_the_results": {"doubts": ["In r²SCAN and PBEsol and LAK this cell or the clean one lacks the second, refined self-consistent run, so their difference is less sure.", "In the transmission's longer slab r²SCAN leaves a force of 0.11 eV/Å on a relaxed atom."]}}, {"guests_per_nm2": 4.38, "guests'_spacing_along_their_rows_and_between_those_A": [3.8, 6.0], "doubts": ["Some of these results are doubtful; see the notes after them."], "results": {"r²SCAN": {"specific_resistance_fOhm_m2": 0.68, "conductance_per_fOhm_m2": 0.9068, "perfect_crystal's_ballistic_conductance_per_fOhm_m2": 2.37, "percent_of_channels_reflected": 61.7, "program's_estimate_of_the_k_sum's_error_in_the_conductance_percent": 0.9}, "PBEsol": {"specific_resistance_fOhm_m2": 0.688, "conductance_per_fOhm_m2": 0.8979, "perfect_crystal's_ballistic_conductance_per_fOhm_m2": 2.35, "percent_of_channels_reflected": 61.8, "program's_estimate_of_the_k_sum's_error_in_the_conductance_percent": 0.9}, "LAK": {"specific_resistance_fOhm_m2": 0.663, "conductance_per_fOhm_m2": 0.9232, "perfect_crystal's_ballistic_conductance_per_fOhm_m2": 2.38, "percent_of_channels_reflected": 61.2, "program's_estimate_of_the_k_sum's_error_in_the_conductance_percent": 0.9}}, "clean_boundary's_specific_resistance_fOhm_m2": {"r²SCAN": 0.525, "PBEsol": 0.543, "LAK": 0.502}, "added_resistance_fOhm_m2": {"r²SCAN": 0.155, "PBEsol": 0.145, "LAK": 0.161}, "added_as_percent_of_the_clean": {"r²SCAN": 30, "PBEsol": 27, "LAK": 32}, "agreement": "All 3 methods with a value have it raise the resistance, by 27% to 32%.", "in_r²SCAN": {"guest's_neighbours_within_1.25_times_its_shortest_bonds_A": {"Rh": [2.41, 2.56, 2.57, 2.57, 2.58, 2.6, 2.71, 2.71, 2.85, 2.85]}, "widening_over_the_clean_boundary_A": -0.07, "grains'_slide_from_the_start_A": 0.32, "largest_change_in_a_distance_under_3.5_A_from_the_start_A": 0.33, "guest's_Bader_charge_e": 0.45}, "notes_on_the_results": {"doubts": ["In r²SCAN and PBEsol and LAK this cell or the clean one lacks the second, refined self-consistent run, so their difference is less sure.", "In the transmission's longer slab r²SCAN leaves a force of 0.12 eV/Å on a relaxed atom."]}}], "the_boundary": {"about": "In r²SCAN, for the clean boundary in the periodic bicrystal. A bond joins atoms within 3.24 Å. An atom is disturbed if its neighbours lie, as a root mean square, over a tenth of the shortest bond from their places in either grain.", "lattice_constants_A": [3.801, 3.801, 3.801], "energy_J_m2": 1.458, "excess_volume_A3_per_A2": 0.35, "repeat's_area_A2": 22.8, "the_boundary's_plane_is": "a glide plane", "disturbed_atoms_per_nm2": 35.0, "net_bonds_missing_per_nm2": 26.3, "shortest_distances_A": {"bicrystal": {"Rh–Rh": 2.45}, "bulk": {"Rh–Rh": 2.69}}}, "structure_at_4.38_guests_per_nm2": {"guest's_place_among_the_atoms_between_counted_from_0": 12, "repeat_in_the_plane_A": [[3.8006, 0.0, 0.0], [0.0, 6.0093, 0.0]], "lower_crystal": {"fills_the_heights_below_A": 2.576, "vectors_A": [[-3.8006, 0.0, 0.0], [0.0, -6.0093, 0.0], [1.9003, -1.8028, 0.6009]], "atoms_A": [["Rh", -0.002, 4.49, 5.882]]}, "atoms_between_A": [["Rh", 1.899, 1.482, 2.891], ["Rh", -0.002, 5.692, 3.478], ["Rh", 1.899, 3.888, 4.07], ["Rh", -0.002, 2.085, 4.697], ["Rh", 1.899, 0.285, 5.275], ["Rh", -0.002, 4.481, 5.876], ["Rh", 1.899, 2.689, 6.492], ["Rh", -0.002, 0.884, 7.09], ["Rh", 1.899, 5.098, 7.646], ["Rh", -0.002, 3.266, 8.274], ["Rh", 1.899, 1.469, 8.939], ["Rh", -0.002, 5.722, 9.458], ["Zn", 1.899, 3.844, 9.899], ["Rh", -0.002, 2.012, 10.962], ["Rh", 1.899, 0.115, 11.139], ["Rh", 1.899, 3.566, 12.291], ["Rh", -0.002, 5.402, 12.776], ["Rh", 1.899, 1.212, 13.412], ["Rh", -0.002, 3.009, 13.961], ["Rh", 1.899, 4.817, 14.599], ["Rh", -0.002, 0.619, 15.179], ["Rh", 1.899, 2.415, 15.793], ["Rh", -0.001, 4.206, 16.393], ["Rh", 1.899, 0.008, 16.977], ["Rh", -0.001, 1.802, 17.59], ["Rh", 1.899, 3.614, 18.194], ["Rh", -0.001, 5.411, 18.79], ["Rh", 1.899, 1.21, 19.391], ["Rh", -0.001, 3.01, 19.994], ["Rh", 1.899, 4.814, 20.586]], "upper_crystal": {"fills_the_heights_above_A": 20.894, "vectors_A": [[3.8006, 0.0, 0.0], [0.0, 6.0093, 0.0], [-1.9003, 1.8028, 0.6009]], "atoms_A": [["Rh", -0.001, 1.812, 17.589]]}}, "run_times": ["r²SCAN relaxation between two leads, in our DFT code (54 atoms): 8 s on one H200.", "r²SCAN relaxation of a bicrystal and its third vector, in our DFT code, 2 runs (152 atoms): 195 to 262 s each on 32 vCPUs (AMD EPYC, Intel Xeon).", "r²SCAN relaxation between two leads, in our DFT code, 2 runs (54 to 216 atoms): 79 to 314 s each on 32 vCPUs (AMD EPYC, Intel Xeon).", "r²SCAN transmission in our DFT code, 2 runs (80 to 320 atoms): 40 to 364 s each on one H100.", "PBEsol transmission in our DFT code (320 atoms): 266 s on one H100.", "LAK transmission in our DFT code, 2 runs (80 to 320 atoms): 40 to 242 s each on one H100.", "PBEsol transmission in our DFT code, 2 runs (80 atoms): 312 to 923 s each on 32 vCPUs (AMD EPYC, Intel Xeon).", "r²SCAN relaxation of a bicrystal and its third vector, in our DFT code, 2 runs (38 atoms): 18 to 347 s each on 16 vCPUs (AMD EPYC, Intel Xeon).", "r²SCAN transmission in our DFT code (80 atoms): 756 s on 32 vCPUs (AMD EPYC).", "LAK transmission in our DFT code (80 atoms): 467 s on 32 vCPUs (AMD EPYC)."]}